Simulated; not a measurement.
{"formula": "RbBiCl14", "space_group": "P1", "property": "orbital make-up of the electronic states", "method": {"name": "r²SCAN+rVV10, with Löwdin's projections of the states", "program": "our DFT code", "known_error": "In our tests on 61 crystals, our DFT code and VASP agreed within 0.05 eV on a centre and 1 point on a share nine times in ten, but another choice of orbitals often changes a share by 10 to 60% of itself, and typically moves a centre by 0.1 eV, or by 0.3 for an early metal's d and 0.7 for a metal's p."}, "notes": ["Our DFT code projects the states on free atoms' orbitals, made orthogonal by Löwdin's method, and our own script averages over energy, so counts and shares are approximate.", "A shell's centre is the mean energy of the middle 80% of its filled states, over all its element's atoms, and its marks are the means around their 10% and 90% points. Its count includes its share of the bonds, so a formally empty shell has one too.", "Energies are from the valence-band top, and states are counted down to −17 eV. A shell may have gaps between its marks, so its centre is a mean and needn't be a level. Weight in a distant band can pull a mark far out, and the centre too.", "The shares of the highest filled and the lowest empty state are means over any states that are degenerate with them. Those within 0.3 eV can differ, since a flatter band nearby can outweigh that state.", "The rest of the states lies in shells that aren't named, such as most elements' outer s, or in no orbital, as between the atoms. Most metals' empty p shells aren't projected on, so their neighbours' counts and shares take in part of that weight.", "These states are calculated without spin–orbit coupling, which would split Bi 6p and Rb 4p.", "The remaining notes are on the crystal's structure and ground state.", "The gap of a halide in r²SCAN+rVV10 is typically 25 to 35% too narrow, by our tests."], "caution": "The crystal's structure or ground state is in some doubt; see the notes after the results.", "values": {"filled_shells": {"Rb 4p": {"electrons_per_atom": 6.0, "centre_eV": -9.09, "lower_mark_eV": -9.2, "upper_mark_eV": -9.0}, "Bi 6s": {"electrons_per_atom": 1.9, "centre_eV": -8.99, "lower_mark_eV": -13.5, "upper_mark_eV": -2.2}, "Bi 6p": {"electrons_per_atom": 1.9, "centre_eV": null, "lower_mark_eV": null, "upper_mark_eV": -1.7}, "Cl 3p": {"electrons_per_atom": 5.1, "centre_eV": -2.12, "lower_mark_eV": -5.1, "upper_mark_eV": -0.3}}, "shares_within_0.3_eV_of_the_valence_band_top_percent": {"Cl 3p": 97, "Bi 6s": 2, "Bi 6p": 1, "the rest": 1}, "shares_within_0.3_eV_of_the_conduction_band_bottom_percent": {"Cl 3p": 90, "Bi 6p": 1, "the rest": 9}, "shares_of_the_highest_filled_state_percent": {"Cl 3p": 97, "Bi 6s": 2, "the rest": 1}, "shares_of_the_lowest_empty_state_percent": {"Cl 3p": 90, "Bi 6p": 1, "the rest": 9}}, "structure": {"cell": {"a": 8.79, "b": 8.949, "c": 8.636, "alpha": 82.14, "beta": 64.01, "gamma": 50.38}, "sites": [["Rb", "1a", 0, 0, 0], ["Bi", "1a", 1.1018, 0.4382, 0.2612], ["Cl", "1a", 0.0993, 0.2093, 0.6086], ["Cl", "1a", 0.0522, 0.7935, 0.6556], ["Cl", "1a", -0.0881, 0.1827, 0.3931], ["Cl", "1a", 0.2963, 0.0807, 0.1028], ["Cl", "1a", 0.1476, 0.318, 0.7584], ["Cl", "1a", 0.4454, 0.3317, 0.2584], ["Cl", "1a", 0.547, 0.6206, 0.9233], ["Cl", "1a", 0.1993, 0.5037, 0.954], ["Cl", "1a", 0.5628, 0.6967, 0.6889], ["Cl", "1a", 0.7477, 0.9033, -0.1469], ["Cl", "1a", 0.6203, 0.748, 0.3169], ["Cl", "1a", 0.4897, 0.6259, 0.3011], ["Cl", "1a", 0.8541, 0.8323, 0.3529], ["Cl", "1a", 0.6256, 0.2816, 0.6127]], "relaxed_in": "r²SCAN+rVV10", "starting_structure": "a calculated one from the Alexandria database"}, "ground_state": {"method": "r²SCAN+rVV10", "program": "our DFT code", "energy_above_hull_meV_per_atom": 47, "magnetic_order": "none"}, "notes_on_the_results": {"notes": ["Part of Bi 6p lies far down, among the s bands, which pull its lower mark down to −13.9 eV, and can pull its centre too, which comes out at −4.23 eV, so neither is given as a value.", "The highest energy at which Rb 4p holds most of the states is −8.94 eV, and the next band begins 3.20 eV above that.", "The remaining notes are on the crystal's structure and ground state.", "The crystal's relaxation moved far from the starting structure."]}, "run_times": {"this_property": ["Our DFT code, r²SCAN+rVV10 single point with density of states (16 atoms, 4×4×4 k-mesh, 576-point k-mesh for the density of states): 3.0 min on 16 vCPUs (Intel Xeon)."]}}